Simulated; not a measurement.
{"formula": "YAgF4", "space_group": "Cmmm", "property": "relaxed structure and formation energy", "method": {"name": "r²SCAN", "program": "dft", "known_error": "On oxides and halides in our tests, it missed measured formation enthalpies by 0.07 eV per atom and volumes by 1% on average. Its competing phases and elements may have used any of our builds. Put on one zero, their energies agreed within 0.13 meV per atom in nine of ten, but about one magnetic run in fifty ended in another state."}, "notes": ["A learned potential took the relaxation's first steps, and DFT finished it. No distortion of lower symmetry was looked for, except any that an order of spins or orbitals brings, so the crystal may be unstable against one.", "The hull is built from a list of measured and predicted phases of these elements, in the same method. Most of those were relaxed by a learned potential and then loosely by DFT, which in a few left the potential's cell as it was.", "In our tests the cohesive energies of 22 transition metals missed by 0.4 eV per atom on average, and a compound carries its elements' errors in proportion.", "A label such as F1 counts that element's sites, in the structure's order.", "The formation energy is relative to fcc Ag, hcp Y (ferromagnetic in r²SCAN, unlike the real metal; the moments lower that metal by about 40 meV per Y atom) and F₂ molecules.", "r²SCAN puts Cu's and Ag's filled d levels too high, so such a compound's gap is typically 1 to 2 eV too narrow, and can close."], "structure": {"cell": {"a": 7.475, "b": 7.699, "c": 3.585}, "sites": [["Ag", "2a", 0, 0, 0], ["Y", "2c", 0.5, 0, 0.5], ["F", "4h", 0.2151, 0, 0.5], ["F", "4i", 0, 0.329, 0]], "relaxed_in": "r²SCAN", "before_relaxation": {"source": "a calculated one from the Alexandria database", "space_group": "Cmmm", "cell": {"a": 7.59, "b": 7.969, "c": 3.613}, "sites": [["Ag", "2a", 0, 0, 0], ["Y", "2c", 0.5, 0, 0.5], ["F", "4h", 0.2158, 0, 0.5], ["F", "4i", 0, 0.3324, 0]]}}, "values": {"formation_energy_eV_per_atom": -3.225, "energy_above_hull_meV_per_atom": 161, "cohesive_energy_eV_per_atom": 4.98, "band_gap_eV": 2.77, "gap_is_direct": false, "least_direct_gap_eV": 2.85, "density_g_per_cm3": 4.39, "volume_Å3_per_atom": 17.19, "magnetic_order": "none", "dimensions_of_bonding": 3, "is_polar": false, "nearest_neighbours_Å": {"Y–F": 2.13, "Ag–F": 2.41}, "neighbours": {"Ag": "6 F (4 at 2.41 and 2 at 2.53 Å) [AgF₆ octahedron, angles 84 to 96°]", "Y": "6 F (2 at 2.13 and 4 at 2.22 Å) [YF₆ octahedron, angles 73 to 107°]", "F1": "1 Y at 2.13 Å and 2 Ag at 2.41 Å", "F2": "2 Y at 2.22 Å (107° apart) and 1 Ag at 2.53 Å"}, "shortest_distances_of_other_pairs_Å": {"Ag–Ag": 3.58, "Y–Y": 3.58}, "lowest_mixture_of_other_formulas": [{"formula": "YF3", "space_group": "Pnma", "share_of_atoms": 0.667, "formation_energy_eV_per_atom": -4.486, "structure_is_from": "the Materials Project"}, {"formula": "AgF", "space_group": "P6_3/mmc", "share_of_atoms": 0.333, "formation_energy_eV_per_atom": -1.159, "structure_is_from": "our own calculations"}], "energy_above_that_mixture_meV_per_atom": 152}, "notes_on_the_results": {"notes": ["Through its 6 F, Ag shares edges with 2 Ag, and corners with 8 Y. Through its 6 F, Y shares edges with 2 Y, and corners with 8 Ag.", "The crystal lies 161 meV per atom above another structure of this formula, one built by analogy with a form of KGdF₄, in space group Pnma. That structure has a formation energy of −3.386 eV per atom and 13.0 Å³ per atom, and is listed with 24 atoms in its primitive cell. On its own mesh of k-points, that structure's gap is 2.9 eV in r²SCAN.", "The AgF in the mixture lies 20 meV per atom below a measured form, which is in space group Fm-3m (COD 9008598).", "No moments survive from a start with parallel spins.", "The band gap is indirect, from the zone-boundary point k = (0.5, 0.5, 0) to Γ. The least direct gap lies at Γ. Here k is in the reciprocal axes of the conventional cell."]}, "run_times": {"relaxation_and_ground_state": ["The learned potential PET-MAD, first guess at the structure, which DFT may not use (6 atoms): 13 s on 4 vCPUs (AMD EPYC).", "r²SCAN single point (6 atoms, 90 k-points, spin-polarised): 12 s on 4 vCPUs (Intel Xeon).", "r²SCAN relaxation, 2 runs (6 atoms): 16 s (90 k-points, 6 steps) and 16 s (350 k-points, 2 steps) on 4 vCPUs (Intel Xeon).", "r²SCAN single point with band energies, 2 runs (6 atoms, 90 k-points): 11 s (bands at 14 k-points) and 16 s (bands at 98 k-points) on 4 vCPUs (Intel Xeon).", "Together these used 5.6 vCPU-minutes."]}}